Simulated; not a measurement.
{"formula": "Y2RuZn", "space_group": "P4/mmm", "property": "Mössbauer parameters", "of": {"nucleus": "99Ru"}, "method": {"name": "r²SCAN", "program": "dft", "known_error": "In our tests its isomer shifts missed 11 measured ones by 0.06 mm/s on average, of a range of 1.9."}, "notes": ["The parameters are for atoms at rest. Velocities are for the γ ray of 89.4 keV. The coupling is eQVzz, for the excited level's tabulated quadrupole moment Q of +231 mb (Stone, IAEA, INDC(NDS)-0833, 2021).", "The isomer shift is against Ru metal, from the density at the nucleus by a straight line that is fitted to the measured shifts of 11 sites. Four of those are complex ions, which we calculated in salts of our own choice. We haven't compared this nucleus's calculated couplings with measured ones."], "structure": {"cell": {"a": 4.877, "c": 3.505}, "sites": [["Y", "2e", 0, 0.5, 0.5], ["Ru", "1a", 0, 0, 0], ["Zn", "1c", 0.5, 0.5, 0]], "relaxed_in": "r²SCAN", "starting_structure": "a calculated one from the Open Quantum Materials Database"}, "values": {"sites": {"Ru": {"isomer_shift_mm_per_s": -0.07, "quadrupole_coupling_mm_per_s": -0.3, "Vzz_1e21_V_per_m2": -3.88, "asymmetry": 0, "Vzz_axis": "along c"}}}, "ground_state": {"method": "r²SCAN", "program": "dft", "energy_above_hull_meV_per_atom": 45, "magnetic_order": "none"}, "notes_on_the_results": {"notes": ["By Löwdin's projections, Ru's d orbitals hold 7.59 electrons, and dxy + dx²−y² − (dxz + dyz)/2 − dz² is +0.05, with z along the axis of Vzz. These counts move charge from anions to cations, so they compare only between sites with like neighbours, and to about 0.03 electron. A positive imbalance makes Vzz more positive, but uneven p orbitals, which aren't counted, often outweigh it.", "The remaining notes are on the crystal's structure and ground state.", "The crystal lies 45 meV per atom above another structure of this formula, one from OQMD in space group P4/mmm too but with its atoms arranged differently."]}, "run_times": {"this_property": ["r²SCAN single point with electric field gradients (4 atoms, 11,776 k-points): 19 s on 16 vCPUs (Intel Xeon).", "r²SCAN single point with electric field gradients (4 atoms, 4,608 k-points): 14 s on 4 vCPUs (AMD EPYC).", "r²SCAN single point (4 atoms, 2,560 k-points): 35 s on 4 vCPUs (Intel Xeon).", "Together these used 8.3 vCPU-minutes."]}}